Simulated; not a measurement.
{"formula": "CoNi3Ir2", "space_group": "Fddd", "property": "electric field gradients and quadrupole couplings", "method": {"name": "r²SCAN", "program": "our DFT code", "known_error": "These runs use our DFT code's usual PAW data, as the ground state did."}, "notes": ["The gradients are for atoms at rest. Vzz is the tensor's principal value of largest size. A coupling is the size of eQVzz/h, for the isotope's tabulated quadrupole moment Q (Stone, IAEA, INDC(NDS)-0833, 2021). A site's number counts its element's sites in the structure's order.", "Spin–orbit coupling is left out, which can move the gradients at and beside Ir. In our tests it moved some heavy elements' by next to nothing, and Bi's in Bi₂Se₃ by over half.", "The gradients are those of the magnetic state, whose order, uneven filling of the orbitals or slight distortion can give a site a gradient or an asymmetry that the structure's symmetry forbids. Where it makes a site's atoms differ, the largest is given. An NQR line leaves out the hyperfine field of that order, which would split it.", "The remaining notes are on the crystal's structure and ground state.", "r²SCAN puts the magnetic metals Cr, Fe and Co too low in energy beside many of their compounds, so one that has been made can seem unstable, most of all where that element is among its competing phases.", "r²SCAN can give a metal moments that are too large, or that the real one lacks, and can choose the wrong order."], "caution": "Some of these results are doubtful; see the notes after them.", "values": {"sites": {"Co": {"Vzz_1e21_V_per_m2": -4.13, "asymmetry": 0.6, "isotope": "59Co", "quadrupole_coupling_size_MHz": 41.9, "highest_NQR_line_MHz": 8.65}, "Ni1": {"Vzz_1e21_V_per_m2": -0.07, "asymmetry": 0.84, "isotope": "61Ni", "quadrupole_coupling_size_MHz": 0.285, "highest_NQR_line_MHz": 0.159}, "Ni2": {"Vzz_1e21_V_per_m2": 1.3, "asymmetry": 0.55, "isotope": "61Ni", "quadrupole_coupling_size_MHz": 5.11, "highest_NQR_line_MHz": 2.68}, "Ir": {"Vzz_1e21_V_per_m2": -2.29, "asymmetry": 0.82, "Vzz_axis": "at 90° to its shortest bond (to Ni)", "isotope": "191Ir", "quadrupole_coupling_size_MHz": 45.1, "highest_NQR_line_MHz": 25.0}}}, "structure": {"origin_choice": 2, "cell": {"a": 5.147, "b": 7.276, "c": 15.384}, "sites": [["Co", "8a", 0.125, 0.125, 0.125], ["Ni", "8b", 0.125, 0.125, 0.625], ["Ni", "16g", 0.125, 0.125, 0.4579], ["Ir", "16g", 0.125, 0.125, 0.2935]], "relaxed_in": "r²SCAN", "starting_structure": "a calculated one from the Alexandria database"}, "ground_state": {"method": "r²SCAN", "program": "our DFT code", "energy_above_hull_meV_per_atom": 43, "magnetic_order": "ferromagnetic"}, "notes_on_the_results": {"notes": ["By Löwdin's projections in our DFT code, Ir's d orbitals hold 8.05 electrons, and dxy + dx²−y² − (dxz + dyz)/2 − dz² is +0.09, with z along the axis of Vzz. These counts move charge from anions to cations, so they compare only between sites with like neighbours, and to about 0.03 electron. A positive imbalance makes Vzz more positive, but uneven p orbitals, which aren't counted, often outweigh it.", "The gradient at Ir is less sure than the known error says.", "The gradient at Ni1 and Ni2 is less sure than the known error says. In our repeats of gradients over 0.3 × 10²¹ V/m² that passed our other checks, our DFT code's and VASP's sizes differed by over a quarter at 17 of 48 sites of Ni, against 4% of the sites of most other elements.", "At Co, Ni1 and Ni2, a coarser mesh of k-points may change the gradient by up to a quarter, or by 0.04 × 10²¹ V/m² where it is small.", "Where the asymmetry is near 1, Vzz's sign and axis say little."]}, "run_times": {"this_property": ["Our DFT code, r²SCAN single point with electric field gradients (12 atoms, 1,296 k-points, spin-polarised): 76 s on 16 vCPUs (Intel Xeon).", "Our DFT code, r²SCAN single point with electric field gradients on a coarser k-mesh as a check (12 atoms, 720 k-points, spin-polarised): 59 s on 16 vCPUs (Intel Xeon).", "Our DFT code, r²SCAN single point (12 atoms, 720 k-points, spin-polarised): 81 s on 16 vCPUs (Intel Xeon).", "Together these used 58 vCPU-minutes."]}}